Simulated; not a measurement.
{"formula": "Cu3GeTe4", "space_group": "Pmn2_1", "property": "plasma frequency and Fermi velocity", "method": {"name": "r²SCAN+rVV10", "program": "The DFT code and BoltzTraP2 26.3.1", "known_error": "In our tests on 28 metals, its plasma frequencies missed the measured ones by 13% in the median and were mostly too high, most of all in the magnets Fe and FeSn, at 1.7 and 2.6 times the measured."}, "notes": ["BoltzTraP2 interpolated the bands from 244 irreducible k-points. The sums over the Fermi surface are at 300 K, without spin–orbit coupling. The plasma frequency is Drude's, unscreened. All electrons are taken to have one mean free path λ, which isn't calculated. Correlations that make electrons heavier are left out."], "structure": {"cell": {"a": 8.293, "b": 7.165, "c": 6.928}, "sites": [["Cu", "2a", 0, 0.164, 0], ["Cu", "4b", 0.2498, 0.6686, 0.0012], ["Ge", "2a", 0, 0.8356, 0.4994], ["Te", "2a", 0, 0.1778, 0.3651], ["Te", "2a", 0, 0.8307, 0.8802], ["Te", "4b", 0.2437, 0.3388, 0.8665]], "relaxed_in": "r²SCAN+rVV10", "starting_structure": "a calculated one from the Open Quantum Materials Database"}, "values": {"plasma_frequency_eV": 2.43, "rms_fermi_velocity_1e5_m_per_s": 4.19, "resistivity_times_mean_free_path_1e-16_ohm_m2": 36.9, "lowest_plasma_frequency_eV": 2.3, "highest_plasma_frequency_eV": 2.65, "resistivity_times_mean_free_path_along_best_axis_1e-16_ohm_m2": 31.1, "resistivity_times_mean_free_path_along_worst_axis_1e-16_ohm_m2": 41.7}, "ground_state": {"method": "r²SCAN+rVV10", "program": "dft", "energy_above_hull_meV_per_atom": 9, "magnetic_order": "none"}, "notes_on_the_results": {"notes": ["The plasma frequency is 2.65 eV along c, 2.31 along b and 2.30 along a, with a root mean square of 2.43. On their own k-mesh, these sums have 0.33 states per eV and atom at the Fermi level.", "The resistivity times λ is 31.1 × 10⁻¹⁶ Ω m² along c, 39.6 along b and 41.7 along a, with a harmonic mean of 36.9.", "The remaining notes are on the crystal's structure and ground state.", "The crystal lies 9 meV per atom above another structure of this formula, one built by analogy with a form of Cu₃SiTe₄, in space group I-42m."]}, "run_times": {"this_property": ["r²SCAN+rVV10 single point with band energies, 5 runs (16 atoms, 120 k-points): from 43 s (bands at 45 k-points) to 3.3 min (bands at 320 k-points) on 16 vCPUs (Intel Xeon), summing to 11 min.", "BoltzTraP2, band interpolation and Boltzmann transport, 3 runs (16 atoms, 5 bands): from 2 s (45 irreducible k-points) to 3 s (100 irreducible k-points) on 4 vCPUs (AMD EPYC), summing to 7 s.", "Together these used 2.9 vCPU-hours."]}}